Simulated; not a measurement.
{"material": "amorphous SrTiO₃ on 4H-SiC", "family": "amorphous insulators on GaN and silicon carbide", "design": {"channel": "4H-SiC", "host": "Sr", "guest": "Ti", "share": 0.5, "nitrogen": 0}, "what": "one periodic stack of amorphous SrTiO₃ and 4H-SiC(0001), with two interfaces", "formula": "Sr19Ti19C120H24O69Si120", "method": "Quenched from the melt with the learned potential PET-MAD, and partly relaxed in r²SCAN with the channel's inner planes held. The barriers use this stack's line-up, HSE06 edges for the channel, and dielectric-dependent PBE0 edges for the vibrating glass. The channel is two mirrored halves, whose backs are capped with hydrogen and face each other across a gap.", "check_against_measurements": {"summary": "Barriers for holes were compared with 18 photoemission values from three groups, mostly of simple oxides on GaN. A change of insulator within one group's values was 0.63 eV off, against 1.03 eV for predicting no change, but among the metal oxides alone it was hardly better than predicting no change. Barriers for electrons failed the same check (1.6 eV off, no better than no change), and oxynitrides, the interface's own dipole and the other properties are unchecked.", "properties": {"barrier for holes": {"bar": "missed, with an error in a change of 0.63 eV, where 0.5 was allowed and predicting no change gives 1.03", "least_change_taken_as_resolved": "0.65 eV"}}, "failed": {"barrier for electrons": "an error in a change of 1.63 eV, against a bar of 0.50 and 1.60 for predicting no change"}}, "known_limit": "Against 12 measured cases on GaN and SiC, ten of this method's conduction edges were within about 0.8 eV, as often high as low. MgO's was about 3 eV too low, and that of an oxide of Al and Ti 1.5 eV too high. So a change in the barrier for electrons between insulators was no better than predicting none.", "caveats": ["By our own rule, a cell is partly crystallised if its cations' strongest Bragg peak is over half a perfect crystal's. Glassy ones have 0.15 to 0.4 of it, and some lie between.", "The hybrid's gaps of these glasses can miss those of real films by about 2 eV either way. Silica's is 9.9 eV against a measured 8.9 (Afanas'ev and Stesmans, 2000), and MgO's barriers on GaN are 2.3 eV for holes and 0.1 for electrons, against a measured 1.2 and 2.8 (Supardan and colleagues, 2019)."], "quench_ps": 13.8, "partly_crystallised": false, "strongest_bragg_peak_of_the_cations": 0.205, "barriers_ev": {"electrons": -0.418, "holes": 3.029}, "r2scan_gap_at_one_k_point_ev": 0.833, "largest_force_left_ev_angstrom": 0.072, "structure_from_learned_potential": {"lattice_angstrom": [[9.228, 5.328, 0.0], [-9.228, 5.328, 0.0], [0.0, 0.0, 45.764]], "sites_fractional": [["Si", 0.999, 0.4974, 0.6], ["Si", 0.1676, 0.8351, 0.6021], ["Si", 0.0033, 0.002, 0.5988], ["Si", 0.1652, 0.3348, 0.5972], ["Si", 0.3289, 0.6642, 0.5969], ["Si", 0.3416, 0.1768, 0.6003], ["Si", 0.5015, 0.5007, 0.5987], ["Si", 0.6708, 0.8355, 0.5965], ["Si", 0.5024, 0.0076, 0.5981], ["Si", 0.6678, 0.338, 0.5979], ["Si", 0.8352, 0.6693, 0.6019], ["Si", 0.8377, 0.1704, 0.5971], ["C", 0.1651, 0.6682, 0.5856], ["C", 0.3341, 0.0042, 0.5866], ["C", 0.1701, 0.1685, 0.5856], ["C", 0.3346, 0.5006, 0.5848], ["C", 0.5001, 0.8361, 0.5854], ["C", 0.5025, 0.3373, 0.584], ["C", 0.6683, 0.6674, 0.5855], ["C", 0.8369, 0.002, 0.5844], ["C", 0.6694, 0.1704, 0.585], ["C", 0.8349, 0.5036, 0.5858], ["C", 0.0016, 0.835, 0.5865], ["C", 0.0009, 0.335, 0.5835], ["Si", 0.1657, 0.6671, 0.5443], ["Si", 0.3328, 0.0006, 0.5446], ["Si", 0.1674, 0.1664, 0.544], ["Si", 0.3335, 0.4999, 0.5435], ["Si", 0.4996, 0.8338, 0.5437], ["Si", 0.5002, 0.334, 0.5435], ["Si", 0.6674, 0.6662, 0.544], ["Si", 0.8345, 0.0003, 0.5433], ["Si", 0.667, 0.1676, 0.5436], ["Si", 0.8338, 0.5012, 0.5445], ["Si", 0.0003, 0.8332, 0.5447], ["Si", 0.0, 0.3339, 0.5432], ["C", 0.1667, 0.5, 0.5302], ["C", 0.3333, 0.8333, 0.5302], ["C", 0.1667, 1.0, 0.5302], ["C", 0.3333, 0.3333, 0.5302], ["C", 0.5, 0.6667, 0.5302], ["C", 0.5, 0.1667, 0.5302], ["C", 0.6667, 0.5, 0.5302], ["C", 0.8333, 0.8333, 0.5302], ["C", 0.6667, 1.0, 0.5302], ["C", 0.8333, 0.3333, 0.5302], ["C", 0.0, 0.6667, 0.5302], ["C", 0.0, 0.1667, 0.5302], ["Si", 0.1667, 0.5, 0.4888], ["Si", 0.3333, 0.8333, 0.4888], ["Si", 0.1667, 1.0, 0.4888], ["Si", 0.3333, 0.3333, 0.4888], ["Si", 0.5, 0.6667, 0.4888], ["Si", 0.5, 0.1667, 0.4888], ["Si", 0.6667, 0.5, 0.4888], ["Si", 0.8333, 0.8333, 0.4888], ["Si", 0.6667, 1.0, 0.4888], ["Si", 0.8333, 0.3333, 0.4888], ["Si", 0.0, 0.6667, 0.4888], ["Si", 0.0, 0.1667, 0.4888], ["C", 0.1667, 0.6667, 0.475], ["C", 0.3333, 0.0, 0.475], ["C", 0.1667, 0.1667, 0.475], ["C", 0.3333, 0.5, 0.475], ["C", 0.5, 0.8333, 0.475], ["C", 0.5, 0.3333, 0.475], ["C", 0.6667, 0.6667, 0.475], ["C", 0.8333, 0.0, 0.475], ["C", 0.6667, 0.1667, 0.475], ["C", 0.8333, 0.5, 0.475], ["C", 0.0, 0.8333, 0.475], ["C", 0.0, 0.3333, 0.475], ["Si", 0.1667, 0.6667, 0.4338], ["Si", 0.3333, 0.0, 0.4338], ["Si", 0.1667, 0.1667, 0.4338], ["Si", 0.3333, 0.5, 0.4338], ["Si", 0.5, 0.8333, 0.4338], ["Si", 0.5, 0.3333, 0.4338], ["Si", 0.6667, 0.6667, 0.4338], ["Si", 0.8333, 0.0, 0.4338], ["Si", 0.6667, 0.1667, 0.4338], ["Si", 0.8333, 0.5, 0.4338], ["Si", 0.0, 0.8333, 0.4338], ["Si", 0.0, 0.3333, 0.4338], ["C", 1.0, 0.5, 0.4201], ["C", 0.1667, 0.8333, 0.4201], ["C", 0.0, 0.0, 0.4201], ["C", 0.1667, 0.3333, 0.4201], ["C", 0.3333, 0.6667, 0.4201], ["C", 0.3333, 0.1667, 0.4201], ["C", 0.5, 0.5, 0.4201], ["C", 0.6667, 0.8333, 0.4201], ["C", 0.5, 1.0, 0.4201], ["C", 0.6667, 0.3333, 0.4201], ["C", 0.8333, 0.6667, 0.4201], ["C", 0.8333, 0.1667, 0.4201], ["Si", 1.0, 0.5, 0.3787], ["Si", 0.1667, 0.8333, 0.3787], ["Si", 0.0, 0.0, 0.3787], ["Si", 0.1667, 0.3333, 0.3787], ["Si", 0.3333, 0.6667, 0.3787], ["Si", 0.3333, 0.1667, 0.3787], ["Si", 0.5, 0.5, 0.3787], ["Si", 0.6667, 0.8333, 0.3787], ["Si", 0.5, 1.0, 0.3787], ["Si", 0.6667, 0.3333, 0.3787], ["Si", 0.8333, 0.6667, 0.3787], ["Si", 0.8333, 0.1667, 0.3787], ["C", 0.1667, 0.6667, 0.365], ["C", 0.3333, 0.0, 0.365], ["C", 0.1667, 0.1667, 0.365], ["C", 0.3333, 0.5, 0.365], ["C", 0.5, 0.8333, 0.365], ["C", 0.5, 0.3333, 0.365], ["C", 0.6667, 0.6667, 0.365], ["C", 0.8333, 0.0, 0.365], ["C", 0.6667, 0.1667, 0.365], ["C", 0.8333, 0.5, 0.365], ["C", 0.0, 0.8333, 0.365], ["C", 0.0, 0.3333, 0.365], ["H", 0.1667, 0.6667, 0.3416], ["H", 0.3333, 0.0, 0.3416], ["H", 0.1667, 0.1667, 0.3416], ["H", 0.3333, 0.5, 0.3416], ["H", 0.5, 0.8333, 0.3416], ["H", 0.5, 0.3333, 0.3416], ["H", 0.6667, 0.6667, 0.3416], ["H", 0.8333, 0.0, 0.3416], ["H", 0.6667, 0.1667, 0.3416], ["H", 0.8333, 0.5, 0.3416], ["H", 0.0, 0.8333, 0.3416], ["H", 0.0, 0.3333, 0.3416], ["Si", 0.0042, 0.5038, 0.0012], ["Si", 0.1663, 0.8412, 0.9979], ["Si", 0.9905, 0.9982, 0.9985], ["Si", 0.1684, 0.3361, 0.0], ["Si", 0.334, 0.6709, 0.0013], ["Si", 0.3305, 0.1676, 0.9973], ["Si", 0.4993, 0.5016, 0.9989], ["Si", 0.6647, 0.832, 0.9999], ["Si", 0.5033, 0.0037, 0.9971], ["Si", 0.6698, 0.3374, 0.9994], ["Si", 0.8353, 0.6646, 0.0002], ["Si", 0.8397, 0.1743, 0.0011], ["C", 0.1676, 0.6726, 0.0133], ["C", 0.3359, 0.0039, 0.0122], ["C", 0.1638, 0.1665, 0.0125], ["C", 0.3347, 0.5025, 0.0138], ["C", 0.5001, 0.8367, 0.0135], ["C", 0.4998, 0.3348, 0.0121], ["C", 0.6671, 0.6653, 0.0133], ["C", 0.8296, 0.002, 0.0141], ["C", 0.6685, 0.17, 0.0129], ["C", 0.8359, 0.4999, 0.0144], ["C", 0.9984, 0.835, 0.0133], ["C", 0.0053, 0.3391, 0.0147], ["Si", 0.1668, 0.6683, 0.0549], ["Si", 0.3339, 0.0008, 0.0538], ["Si", 0.1661, 0.1662, 0.0541], ["Si", 0.3338, 0.5002, 0.055], ["Si", 0.5001, 0.8346, 0.0547], ["Si", 0.4997, 0.3333, 0.0541], ["Si", 0.6667, 0.6662, 0.0547], ["Si", 0.8327, 0.0001, 0.0549], ["Si", 0.6663, 0.1668, 0.0545], ["Si", 0.8337, 0.4998, 0.0553], ["Si", 1.0, 0.834, 0.0544], ["Si", 0.0011, 0.3343, 0.0555], ["C", 0.1667, 0.5, 0.0687], ["C", 0.3333, 0.8333, 0.0687], ["C", 0.1667, 1.0, 0.0687], ["C", 0.3333, 0.3333, 0.0687], ["C", 0.5, 0.6667, 0.0687], ["C", 0.5, 0.1667, 0.0687], ["C", 0.6667, 0.5, 0.0687], ["C", 0.8333, 0.8333, 0.0687], ["C", 0.6667, 1.0, 0.0687], ["C", 0.8333, 0.3333, 0.0687], ["C", 0.0, 0.6667, 0.0687], ["C", 0.0, 0.1667, 0.0687], ["Si", 0.1667, 0.5, 0.11], ["Si", 0.3333, 0.8333, 0.11], ["Si", 0.1667, 1.0, 0.11], ["Si", 0.3333, 0.3333, 0.11], ["Si", 0.5, 0.6667, 0.11], ["Si", 0.5, 0.1667, 0.11], ["Si", 0.6667, 0.5, 0.11], ["Si", 0.8333, 0.8333, 0.11], ["Si", 0.6667, 1.0, 0.11], ["Si", 0.8333, 0.3333, 0.11], ["Si", 0.0, 0.6667, 0.11], ["Si", 0.0, 0.1667, 0.11], ["C", 0.1667, 0.6667, 0.1238], ["C", 0.3333, 0.0, 0.1238], ["C", 0.1667, 0.1667, 0.1238], ["C", 0.3333, 0.5, 0.1238], ["C", 0.5, 0.8333, 0.1238], ["C", 0.5, 0.3333, 0.1238], ["C", 0.6667, 0.6667, 0.1238], ["C", 0.8333, 0.0, 0.1238], ["C", 0.6667, 0.1667, 0.1238], ["C", 0.8333, 0.5, 0.1238], ["C", 0.0, 0.8333, 0.1238], ["C", 0.0, 0.3333, 0.1238], ["Si", 0.1667, 0.6667, 0.1651], ["Si", 0.3333, 0.0, 0.1651], ["Si", 0.1667, 0.1667, 0.1651], ["Si", 0.3333, 0.5, 0.1651], ["Si", 0.5, 0.8333, 0.1651], ["Si", 0.5, 0.3333, 0.1651], ["Si", 0.6667, 0.6667, 0.1651], ["Si", 0.8333, 0.0, 0.1651], ["Si", 0.6667, 0.1667, 0.1651], ["Si", 0.8333, 0.5, 0.1651], ["Si", 0.0, 0.8333, 0.1651], ["Si", 0.0, 0.3333, 0.1651], ["C", 1.0, 0.5, 0.1787], ["C", 0.1667, 0.8333, 0.1787], ["C", 0.0, 0.0, 0.1787], ["C", 0.1667, 0.3333, 0.1787], ["C", 0.3333, 0.6667, 0.1787], ["C", 0.3333, 0.1667, 0.1787], ["C", 0.5, 0.5, 0.1787], ["C", 0.6667, 0.8333, 0.1787], ["C", 0.5, 1.0, 0.1787], ["C", 0.6667, 0.3333, 0.1787], ["C", 0.8333, 0.6667, 0.1787], ["C", 0.8333, 0.1667, 0.1787], ["Si", 1.0, 0.5, 0.2201], ["Si", 0.1667, 0.8333, 0.2201], ["Si", 0.0, 0.0, 0.2201], ["Si", 0.1667, 0.3333, 0.2201], ["Si", 0.3333, 0.6667, 0.2201], ["Si", 0.3333, 0.1667, 0.2201], ["Si", 0.5, 0.5, 0.2201], ["Si", 0.6667, 0.8333, 0.2201], ["Si", 0.5, 1.0, 0.2201], ["Si", 0.6667, 0.3333, 0.2201], ["Si", 0.8333, 0.6667, 0.2201], ["Si", 0.8333, 0.1667, 0.2201], ["C", 0.1667, 0.6667, 0.2339], ["C", 0.3333, 0.0, 0.2339], ["C", 0.1667, 0.1667, 0.2339], ["C", 0.3333, 0.5, 0.2339], ["C", 0.5, 0.8333, 0.2339], ["C", 0.5, 0.3333, 0.2339], ["C", 0.6667, 0.6667, 0.2339], ["C", 0.8333, 0.0, 0.2339], ["C", 0.6667, 0.1667, 0.2339], ["C", 0.8333, 0.5, 0.2339], ["C", 0.0, 0.8333, 0.2339], ["C", 0.0, 0.3333, 0.2339], ["H", 0.1667, 0.6667, 0.2572], ["H", 0.3333, 0.0, 0.2572], ["H", 0.1667, 0.1667, 0.2572], ["H", 0.3333, 0.5, 0.2572], ["H", 0.5, 0.8333, 0.2572], ["H", 0.5, 0.3333, 0.2572], ["H", 0.6667, 0.6667, 0.2572], ["H", 0.8333, 0.0, 0.2572], ["H", 0.6667, 0.1667, 0.2572], ["H", 0.8333, 0.5, 0.2572], ["H", 0.0, 0.8333, 0.2572], ["H", 0.0, 0.3333, 0.2572], ["O", 0.4247, 0.4802, 0.8578], ["O", 0.1625, 0.8494, 0.9628], ["O", 0.6841, 0.3518, 0.9633], ["O", 0.3179, 0.923, 0.8907], ["Sr", 0.987, 0.6185, 0.6714], ["Sr", 0.8464, 0.6513, 0.8654], ["O", 0.6552, 0.8174, 0.965], ["Sr", 0.1164, 0.1468, 0.7995], ["Ti", 0.3921, 0.5153, 0.8204], ["O", 0.9643, 0.3826, 0.7165], ["O", 0.972, 0.1263, 0.845], ["Sr", 0.2111, 0.0344, 0.6724], ["O", 0.3256, 0.1697, 0.9619], ["O", 0.9886, 0.9474, 0.7099], ["O", 0.3307, 0.2023, 0.8837], ["O", 0.8502, 0.1701, 0.6327], ["O", 0.6317, 0.4604, 0.8976], ["O", 0.9492, 0.92, 0.7722], ["Ti", 0.6363, 0.4328, 0.7947], ["O", 0.6515, 0.3306, 0.6336], ["Ti", 0.5161, 0.3673, 0.8689], ["O", 0.4842, 0.5046, 0.9623], ["O", 0.9743, 0.1712, 0.7497], ["Ti", 0.9829, 0.5808, 0.8032], ["O", 0.7228, 0.4161, 0.6843], ["O", 0.8551, 0.3385, 0.9179], ["O", 0.3382, 0.6653, 0.6332], ["O", 0.4652, 0.664, 0.9137], ["O", 0.1462, 0.7599, 0.7987], ["Ti", 0.3518, 0.5415, 0.9415], ["O", 0.6279, 0.3873, 0.7502], ["Sr", 0.4741, 0.8035, 0.8701], ["O", 0.1537, 0.3314, 0.6327], ["O", 0.3041, 0.9822, 0.7173], ["Sr", 0.7026, 0.7706, 0.7912], ["O", 0.9964, 0.4822, 0.6345], ["O", 0.5114, 0.5047, 0.7914], ["O", 0.592, 0.1246, 0.7235], ["O", 0.8998, 0.8791, 0.8935], ["O", 0.4345, 0.7083, 0.8195], ["Sr", 0.7076, 0.1913, 0.6728], ["Ti", 0.0064, 0.1741, 0.6541], ["Ti", 0.4427, 0.1559, 0.7283], ["O", 0.4996, 0.4909, 0.6348], ["O", 0.1812, 0.4717, 0.9157], ["Ti", 0.6822, 0.4969, 0.7153], ["O", 0.1676, 0.6743, 0.7163], ["O", 0.9343, 0.6224, 0.9127], ["O", 0.2995, 0.6673, 0.767], ["O", 0.0035, 0.0174, 0.6359], ["O", 0.1673, 0.8372, 0.6373], ["O", 0.954, 0.5085, 0.8385], ["Sr", 0.0833, 0.8249, 0.7447], ["O", 0.1522, 0.2462, 0.6833], ["O", 0.5113, 0.7984, 0.682], ["Ti", 0.338, 0.7906, 0.7989], ["O", 0.2214, 0.4363, 0.7256], ["Ti", 0.3672, 0.0589, 0.8631], ["Sr", 0.1964, 0.7211, 0.9272], ["O", 0.5662, 0.532, 0.6897], ["Ti", 0.0421, 0.2666, 0.7142], ["Sr", 0.1741, 0.3113, 0.8739], ["O", 0.3183, 0.1354, 0.8266], ["Sr", 0.5047, 0.1883, 0.9307], ["Ti", 0.1438, 0.5402, 0.7415], ["Sr", 0.7059, 0.6889, 0.9301], ["Ti", 0.4983, 0.832, 0.6457], ["O", 0.7551, 0.8118, 0.8413], ["O", 0.1734, 0.3538, 0.9638], ["Sr", 0.7822, 0.2499, 0.7581], ["O", 0.5199, 0.0128, 0.9615], ["O", 0.4438, 0.2463, 0.6926], ["Sr", 0.4563, 0.8541, 0.729], ["O", 0.8338, 0.6758, 0.6371], ["O", 0.5131, 0.0064, 0.6349], ["O", 0.8354, 0.6384, 0.9649], ["O", 0.9928, 0.1819, 0.9118], ["O", 0.5544, 0.1963, 0.8684], ["O", 0.3653, 0.2034, 0.6357], ["O", 0.963, 0.9885, 0.9639], ["Ti", 0.8935, 0.9737, 0.7395], ["O", 0.4507, 0.9503, 0.7778], ["Ti", 0.0129, 0.3181, 0.9364], ["Sr", 0.7271, 0.0111, 0.9348], ["Ti", 0.8444, 0.9644, 0.8659], ["Sr", 0.8106, 0.2653, 0.8663], ["Ti", 0.5434, 0.3731, 0.6603], ["O", 0.2114, 0.3928, 0.8164], ["Ti", 0.8574, 0.492, 0.9414], ["O", 0.7043, 0.0034, 0.8794], ["O", 0.6658, 0.8402, 0.6327], ["O", 0.6998, 0.8723, 0.7404], ["Ti", 0.4258, 0.0973, 0.7997], ["O", 0.0089, 0.5055, 0.9638], ["O", 0.3914, 0.9431, 0.8314], ["Sr", 0.7641, 0.7901, 0.6772], ["O", 0.9984, 0.48, 0.7727], ["O", 0.8704, 0.202, 0.9659], ["O", 0.3279, 0.6655, 0.9649], ["O", 0.8871, 0.1293, 0.6879], ["Sr", 0.1196, 0.0156, 0.929], ["O", 0.8186, 0.5941, 0.7926], ["O", 0.3488, 0.1361, 0.7673], ["Sr", 0.3286, 0.5017, 0.6741], ["O", 0.6144, 0.2435, 0.7986], ["O", 0.8468, 0.6597, 0.7173], ["O", 0.6366, 0.4422, 0.8361]]}, "structure_after_r2scan": {"lattice_angstrom": [[9.228, 5.328, 0.0], [-9.228, 5.328, 0.0], [0.0, 0.0, 45.764]], "sites_fractional": [["Si", 0.9983, 0.4953, 0.6002], ["Si", 0.1658, 0.832, 0.6021], ["Si", 0.0016, 0.999, 0.5985], ["Si", 0.1635, 0.332, 0.5974], ["Si", 0.3271, 0.661, 0.5971], ["Si", 0.3398, 0.1738, 0.6001], ["Si", 0.5004, 0.4982, 0.5987], ["Si", 0.6697, 0.833, 0.5967], ["Si", 0.501, 0.0048, 0.5986], ["Si", 0.6668, 0.335, 0.5979], ["Si", 0.8337, 0.6667, 0.6018], ["Si", 0.8362, 0.1679, 0.5971], ["C", 0.1643, 0.666, 0.5857], ["C", 0.3331, 0.0018, 0.5869], ["C", 0.1688, 0.1664, 0.5857], ["C", 0.3331, 0.4979, 0.5851], ["C", 0.4988, 0.8336, 0.5857], ["C", 0.5016, 0.335, 0.5842], ["C", 0.6671, 0.6654, 0.5856], ["C", 0.8353, 0.9997, 0.5845], ["C", 0.668, 0.1677, 0.5852], ["C", 0.834, 0.5012, 0.586], ["C", 0.0004, 0.8324, 0.5865], ["C", 0.9998, 0.3329, 0.5837], ["Si", 0.1655, 0.6666, 0.5443], ["Si", 0.3328, 0.0002, 0.5446], ["Si", 0.1672, 0.1661, 0.544], ["Si", 0.3331, 0.4992, 0.5436], ["Si", 0.4993, 0.8334, 0.5437], ["Si", 0.5001, 0.3336, 0.5435], ["Si", 0.6671, 0.6658, 0.544], ["Si", 0.8342, 0.9998, 0.5434], ["Si", 0.6668, 0.1671, 0.5436], ["Si", 0.8336, 0.5007, 0.5445], ["Si", 0.0, 0.8327, 0.5447], ["Si", 0.9998, 0.3335, 0.5433], ["C", 0.1667, 0.5, 0.5302], ["C", 0.3333, 0.8333, 0.5302], ["C", 0.1667, 1.0, 0.5302], ["C", 0.3333, 0.3333, 0.5302], ["C", 0.5, 0.6667, 0.5302], ["C", 0.5, 0.1667, 0.5302], ["C", 0.6667, 0.5, 0.5302], ["C", 0.8333, 0.8333, 0.5302], ["C", 0.6667, 1.0, 0.5302], ["C", 0.8333, 0.3333, 0.5302], ["C", 0.0, 0.6667, 0.5302], ["C", 0.0, 0.1667, 0.5302], ["Si", 0.1667, 0.5, 0.4888], ["Si", 0.3333, 0.8333, 0.4888], ["Si", 0.1667, 1.0, 0.4888], ["Si", 0.3333, 0.3333, 0.4888], ["Si", 0.5, 0.6667, 0.4888], ["Si", 0.5, 0.1667, 0.4888], ["Si", 0.6667, 0.5, 0.4888], ["Si", 0.8333, 0.8333, 0.4888], ["Si", 0.6667, 1.0, 0.4888], ["Si", 0.8333, 0.3333, 0.4888], ["Si", 0.0, 0.6667, 0.4888], ["Si", 0.0, 0.1667, 0.4888], ["C", 0.1667, 0.6667, 0.475], ["C", 0.3333, 0.0, 0.475], ["C", 0.1667, 0.1667, 0.475], ["C", 0.3333, 0.5, 0.475], ["C", 0.5, 0.8333, 0.475], ["C", 0.5, 0.3333, 0.475], ["C", 0.6667, 0.6667, 0.475], ["C", 0.8333, 0.0, 0.475], ["C", 0.6667, 0.1667, 0.475], ["C", 0.8333, 0.5, 0.475], ["C", 0.0, 0.8333, 0.475], ["C", 0.0, 0.3333, 0.475], ["Si", 0.1667, 0.6667, 0.4338], ["Si", 0.3333, 0.0, 0.4338], ["Si", 0.1667, 0.1667, 0.4338], ["Si", 0.3333, 0.5, 0.4338], ["Si", 0.5, 0.8333, 0.4338], ["Si", 0.5, 0.3333, 0.4338], ["Si", 0.6667, 0.6667, 0.4338], ["Si", 0.8333, 0.0, 0.4338], ["Si", 0.6667, 0.1667, 0.4338], ["Si", 0.8333, 0.5, 0.4338], ["Si", 0.0, 0.8333, 0.4338], ["Si", 0.0, 0.3333, 0.4338], ["C", 1.0, 0.5, 0.4201], ["C", 0.1667, 0.8333, 0.4201], ["C", 0.0, 0.0, 0.4201], ["C", 0.1667, 0.3333, 0.4201], ["C", 0.3333, 0.6667, 0.4201], ["C", 0.3333, 0.1667, 0.4201], ["C", 0.5, 0.5, 0.4201], ["C", 0.6667, 0.8333, 0.4201], ["C", 0.5, 1.0, 0.4201], ["C", 0.6667, 0.3333, 0.4201], ["C", 0.8333, 0.6667, 0.4201], ["C", 0.8333, 0.1667, 0.4201], ["Si", 1.0, 0.5, 0.3787], ["Si", 0.1667, 0.8333, 0.3787], ["Si", 0.0, 0.0, 0.3787], ["Si", 0.1667, 0.3333, 0.3787], ["Si", 0.3333, 0.6667, 0.3787], ["Si", 0.3333, 0.1667, 0.3787], ["Si", 0.5, 0.5, 0.3787], ["Si", 0.6667, 0.8333, 0.3787], ["Si", 0.5, 1.0, 0.3787], ["Si", 0.6667, 0.3333, 0.3787], ["Si", 0.8333, 0.6667, 0.3787], ["Si", 0.8333, 0.1667, 0.3787], ["C", 0.1667, 0.6667, 0.365], ["C", 0.3333, 0.0, 0.365], ["C", 0.1667, 0.1667, 0.365], ["C", 0.3333, 0.5, 0.365], ["C", 0.5, 0.8333, 0.365], ["C", 0.5, 0.3333, 0.365], ["C", 0.6667, 0.6667, 0.365], ["C", 0.8333, 0.0, 0.365], ["C", 0.6667, 0.1667, 0.365], ["C", 0.8333, 0.5, 0.365], ["C", 0.0, 0.8333, 0.365], ["C", 0.0, 0.3333, 0.365], ["H", 0.1667, 0.6667, 0.3416], ["H", 0.3333, 0.0, 0.3416], ["H", 0.1667, 0.1667, 0.3416], ["H", 0.3333, 0.5, 0.3416], ["H", 0.5, 0.8333, 0.3416], ["H", 0.5, 0.3333, 0.3416], ["H", 0.6667, 0.6667, 0.3416], ["H", 0.8333, 0.0, 0.3416], ["H", 0.6667, 0.1667, 0.3416], ["H", 0.8333, 0.5, 0.3416], ["H", 0.0, 0.8333, 0.3416], ["H", 0.0, 0.3333, 0.3416], ["Si", 0.0025, 0.5006, 0.0016], ["Si", 0.1656, 0.8376, 0.9983], ["Si", 0.9906, 0.9961, 0.9991], ["Si", 0.1663, 0.3328, 0.0004], ["Si", 0.3328, 0.6676, 0.0014], ["Si", 0.3286, 0.1644, 0.9978], ["Si", 0.4976, 0.4988, 0.9995], ["Si", 0.6644, 0.8301, 1.0], ["Si", 0.5016, 0.0011, 0.9977], ["Si", 0.6676, 0.3346, 0.0001], ["Si", 0.8345, 0.6627, 0.0005], ["Si", 0.8378, 0.1705, 0.0015], ["C", 0.1667, 0.6696, 0.0132], ["C", 0.3344, 0.0012, 0.0124], ["C", 0.1631, 0.1645, 0.0127], ["C", 0.333, 0.5, 0.0139], ["C", 0.499, 0.8339, 0.0133], ["C", 0.4981, 0.3323, 0.0123], ["C", 0.6664, 0.6634, 0.0133], ["C", 0.8288, 0.9994, 0.0143], ["C", 0.6674, 0.1678, 0.013], ["C", 0.8346, 0.4978, 0.0145], ["C", 0.9981, 0.8327, 0.0134], ["C", 0.0035, 0.3362, 0.0148], ["Si", 0.1666, 0.6677, 0.0549], ["Si", 0.3335, 0.0002, 0.054], ["Si", 0.1659, 0.1658, 0.0543], ["Si", 0.3334, 0.4998, 0.0551], ["Si", 0.4998, 0.834, 0.0547], ["Si", 0.4994, 0.3328, 0.0543], ["Si", 0.6666, 0.6659, 0.0547], ["Si", 0.8323, 0.9996, 0.055], ["Si", 0.6662, 0.1664, 0.0546], ["Si", 0.8335, 0.4993, 0.0554], ["Si", 0.9998, 0.8334, 0.0545], ["Si", 0.0008, 0.3338, 0.0556], ["C", 0.1667, 0.5, 0.0687], ["C", 0.3333, 0.8333, 0.0687], ["C", 0.1667, 1.0, 0.0687], ["C", 0.3333, 0.3333, 0.0687], ["C", 0.5, 0.6667, 0.0687], ["C", 0.5, 0.1667, 0.0687], ["C", 0.6667, 0.5, 0.0687], ["C", 0.8333, 0.8333, 0.0687], ["C", 0.6667, 1.0, 0.0687], ["C", 0.8333, 0.3333, 0.0687], ["C", 0.0, 0.6667, 0.0687], ["C", 0.0, 0.1667, 0.0687], ["Si", 0.1667, 0.5, 0.11], ["Si", 0.3333, 0.8333, 0.11], ["Si", 0.1667, 1.0, 0.11], ["Si", 0.3333, 0.3333, 0.11], ["Si", 0.5, 0.6667, 0.11], ["Si", 0.5, 0.1667, 0.11], ["Si", 0.6667, 0.5, 0.11], ["Si", 0.8333, 0.8333, 0.11], ["Si", 0.6667, 1.0, 0.11], ["Si", 0.8333, 0.3333, 0.11], ["Si", 0.0, 0.6667, 0.11], ["Si", 0.0, 0.1667, 0.11], ["C", 0.1667, 0.6667, 0.1238], ["C", 0.3333, 0.0, 0.1238], ["C", 0.1667, 0.1667, 0.1238], ["C", 0.3333, 0.5, 0.1238], ["C", 0.5, 0.8333, 0.1238], ["C", 0.5, 0.3333, 0.1238], ["C", 0.6667, 0.6667, 0.1238], ["C", 0.8333, 0.0, 0.1238], ["C", 0.6667, 0.1667, 0.1238], ["C", 0.8333, 0.5, 0.1238], ["C", 0.0, 0.8333, 0.1238], ["C", 0.0, 0.3333, 0.1238], ["Si", 0.1667, 0.6667, 0.1651], ["Si", 0.3333, 0.0, 0.1651], ["Si", 0.1667, 0.1667, 0.1651], ["Si", 0.3333, 0.5, 0.1651], ["Si", 0.5, 0.8333, 0.1651], ["Si", 0.5, 0.3333, 0.1651], ["Si", 0.6667, 0.6667, 0.1651], ["Si", 0.8333, 0.0, 0.1651], ["Si", 0.6667, 0.1667, 0.1651], ["Si", 0.8333, 0.5, 0.1651], ["Si", 0.0, 0.8333, 0.1651], ["Si", 0.0, 0.3333, 0.1651], ["C", 1.0, 0.5, 0.1787], ["C", 0.1667, 0.8333, 0.1787], ["C", 0.0, 0.0, 0.1787], ["C", 0.1667, 0.3333, 0.1787], ["C", 0.3333, 0.6667, 0.1787], ["C", 0.3333, 0.1667, 0.1787], ["C", 0.5, 0.5, 0.1787], ["C", 0.6667, 0.8333, 0.1787], ["C", 0.5, 1.0, 0.1787], ["C", 0.6667, 0.3333, 0.1787], ["C", 0.8333, 0.6667, 0.1787], ["C", 0.8333, 0.1667, 0.1787], ["Si", 1.0, 0.5, 0.2201], ["Si", 0.1667, 0.8333, 0.2201], ["Si", 0.0, 0.0, 0.2201], ["Si", 0.1667, 0.3333, 0.2201], ["Si", 0.3333, 0.6667, 0.2201], ["Si", 0.3333, 0.1667, 0.2201], ["Si", 0.5, 0.5, 0.2201], ["Si", 0.6667, 0.8333, 0.2201], ["Si", 0.5, 1.0, 0.2201], ["Si", 0.6667, 0.3333, 0.2201], ["Si", 0.8333, 0.6667, 0.2201], ["Si", 0.8333, 0.1667, 0.2201], ["C", 0.1667, 0.6667, 0.2339], ["C", 0.3333, 0.0, 0.2339], ["C", 0.1667, 0.1667, 0.2339], ["C", 0.3333, 0.5, 0.2339], ["C", 0.5, 0.8333, 0.2339], ["C", 0.5, 0.3333, 0.2339], ["C", 0.6667, 0.6667, 0.2339], ["C", 0.8333, 0.0, 0.2339], ["C", 0.6667, 0.1667, 0.2339], ["C", 0.8333, 0.5, 0.2339], ["C", 0.0, 0.8333, 0.2339], ["C", 0.0, 0.3333, 0.2339], ["H", 0.1667, 0.6667, 0.2572], ["H", 0.3333, 0.0, 0.2572], ["H", 0.1667, 0.1667, 0.2572], ["H", 0.3333, 0.5, 0.2572], ["H", 0.5, 0.8333, 0.2572], ["H", 0.5, 0.3333, 0.2572], ["H", 0.6667, 0.6667, 0.2572], ["H", 0.8333, 0.0, 0.2572], ["H", 0.6667, 0.1667, 0.2572], ["H", 0.8333, 0.5, 0.2572], ["H", 0.0, 0.8333, 0.2572], ["H", 0.0, 0.3333, 0.2572], ["O", 0.412, 0.4582, 0.8564], ["O", 0.1619, 0.8417, 0.963], ["O", 0.6797, 0.3482, 0.9637], ["O", 0.3159, 0.9058, 0.8907], ["Sr", 0.9809, 0.6145, 0.6704], ["Sr", 0.8362, 0.6314, 0.8656], ["O", 0.6564, 0.8163, 0.965], ["Sr", 0.1123, 0.1234, 0.7993], ["Ti", 0.3761, 0.4907, 0.8192], ["O", 0.9531, 0.3571, 0.7174], ["O", 0.9667, 0.0996, 0.8444], ["Sr", 0.2071, 0.0249, 0.672], ["O", 0.3216, 0.1637, 0.9623], ["O", 0.9815, 0.9312, 0.7106], ["O", 0.3234, 0.1829, 0.8836], ["O", 0.8471, 0.1648, 0.633], ["O", 0.6177, 0.4454, 0.8967], ["O", 0.9396, 0.8964, 0.773], ["Ti", 0.6242, 0.409, 0.7941], ["O", 0.6498, 0.3246, 0.6338], ["Ti", 0.5053, 0.3464, 0.8681], ["O", 0.4811, 0.4996, 0.9628], ["O", 0.9715, 0.1503, 0.7504], ["Ti", 0.9687, 0.5565, 0.8029], ["O", 0.7198, 0.4076, 0.6844], ["O", 0.8469, 0.3286, 0.9187], ["O", 0.3356, 0.6601, 0.6336], ["O", 0.4589, 0.6483, 0.9136], ["O", 0.1303, 0.7373, 0.7998], ["Ti", 0.3442, 0.5286, 0.9419], ["O", 0.6118, 0.3614, 0.7493], ["Sr", 0.4692, 0.7788, 0.8695], ["O", 0.1506, 0.3245, 0.6333], ["O", 0.2948, 0.9654, 0.7172], ["Sr", 0.6917, 0.7471, 0.7919], ["O", 0.9969, 0.4797, 0.6348], ["O", 0.4987, 0.4808, 0.7908], ["O", 0.5819, 0.1034, 0.7234], ["O", 0.8948, 0.8631, 0.893], ["O", 0.4171, 0.6832, 0.8191], ["Sr", 0.7033, 0.1826, 0.673], ["Ti", 0.0013, 0.1654, 0.6536], ["Ti", 0.4363, 0.14, 0.7281], ["O", 0.4983, 0.487, 0.635], ["O", 0.1737, 0.4598, 0.9153], ["Ti", 0.67, 0.4788, 0.7151], ["O", 0.1534, 0.6524, 0.7157], ["O", 0.9266, 0.6119, 0.9126], ["O", 0.2808, 0.645, 0.7668], ["O", 0.0017, 0.0114, 0.6357], ["O", 0.1643, 0.8317, 0.6375], ["O", 0.9406, 0.4849, 0.8382], ["Sr", 0.0764, 0.8062, 0.7446], ["O", 0.1476, 0.2314, 0.6834], ["O", 0.5097, 0.7891, 0.6822], ["Ti", 0.3217, 0.7667, 0.7988], ["O", 0.2123, 0.418, 0.7258], ["Ti", 0.3633, 0.0403, 0.8632], ["Sr", 0.1898, 0.7085, 0.9275], ["O", 0.5537, 0.5157, 0.6902], ["Ti", 0.0357, 0.2442, 0.7143], ["Sr", 0.1643, 0.2903, 0.8739], ["O", 0.3145, 0.1173, 0.8266], ["Sr", 0.5, 0.1831, 0.9315], ["Ti", 0.1266, 0.5157, 0.7406], ["Sr", 0.6984, 0.6794, 0.9307], ["Ti", 0.4957, 0.8261, 0.6459], ["O", 0.7345, 0.7854, 0.8424], ["O", 0.1692, 0.3485, 0.964], ["Sr", 0.7715, 0.2218, 0.7578], ["O", 0.517, 0.0105, 0.9621], ["O", 0.4428, 0.2323, 0.6926], ["Sr", 0.4431, 0.8342, 0.729], ["O", 0.8303, 0.6704, 0.6372], ["O", 0.5104, 0.0013, 0.6356], ["O", 0.8343, 0.6348, 0.9651], ["O", 0.9818, 0.1712, 0.9114], ["O", 0.55, 0.1795, 0.869], ["O", 0.3629, 0.2, 0.636], ["O", 0.9651, 0.9863, 0.9645], ["Ti", 0.8845, 0.9523, 0.7406], ["O", 0.4368, 0.9267, 0.7777], ["Ti", 0.0059, 0.3087, 0.9365], ["Sr", 0.7153, 0.0062, 0.9349], ["Ti", 0.8344, 0.943, 0.8656], ["Sr", 0.8053, 0.2485, 0.8681], ["Ti", 0.5349, 0.3611, 0.6593], ["O", 0.1949, 0.3672, 0.8161], ["Ti", 0.8525, 0.4857, 0.9423], ["O", 0.6968, 0.985, 0.8795], ["O", 0.664, 0.8359, 0.6331], ["O", 0.6906, 0.8635, 0.7434], ["Ti", 0.4179, 0.0747, 0.7994], ["O", 0.005, 0.4987, 0.964], ["O", 0.3813, 0.9217, 0.8313], ["Sr", 0.7551, 0.7755, 0.6768], ["O", 0.9833, 0.4537, 0.7727], ["O", 0.8667, 0.1937, 0.9661], ["O", 0.3251, 0.6573, 0.9647], ["O", 0.8807, 0.1127, 0.6878], ["Sr", 0.1143, 1.0, 0.93], ["O", 0.8057, 0.5717, 0.7924], ["O", 0.3398, 0.1155, 0.7675], ["Sr", 0.3189, 0.4902, 0.6734], ["O", 0.6075, 0.2213, 0.7982], ["O", 0.8314, 0.6439, 0.7192], ["O", 0.6263, 0.4198, 0.8351]]}, "definitions": "The barrier for holes is the channel's valence edge less the insulator's, and that for electrons is the insulator's conduction edge less the channel's. By our own rule, the glass's valence edge passes over one filled level for every 20 anions, which in oxides usually puts it 0.2 to 0.7 eV under the highest, and with nitrogen can put it further. Its conduction edge passes over up to as many empty levels that are spread over fewer than ten atoms.", "run_times": ["r²SCAN and HSE06 on the channel's crystal (8 atoms): 8 s on 16 vCPUs (Intel Xeon).", "melt, quench and vibrations of the glass with PET-MAD, 6 runs (105 atoms): 3,037 to 3,179 s each on 4 vCPUs (AMD EPYC).", "r²SCAN relaxation of the glass in the DFT code, 6 runs (105 atoms): 158 to 1,038 s each on 16 vCPUs (AMD EPYC, Intel Xeon).", "levels of the glass in the DFT code, once with HSE06 and twice with dielectric-dependent PBE0, 6 runs (105 atoms): 430 to 1,844 s each on 16 vCPUs (AMD EPYC, Intel Xeon).", "melt and quench of the insulator on the channel with PET-MAD, 10 runs (275 atoms): 987 to 1,497 s each on 16 vCPUs (AMD EPYC).", "r²SCAN relaxation of the stack in the DFT code, 10 runs (371 atoms): 227 to 561 s each on 16 vCPUs (AMD EPYC, Intel Xeon)."]}